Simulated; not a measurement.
{"property": "energy of a planar fault", "host": "BN", "host_structure": "zinc-blende", "fault": "intrinsic stacking fault on (1 1 1)", "condition": "+3% of normal strain", "series": ["The intrinsic stacking fault on (1 1 1) in zinc-blende BN, by normal strain"], "definition": "The energy is the excess over the perfect crystal, for each unit of the fault's area. The strain lies along the normal, with the plane's lattice held. Every functional's energy is at r²SCAN's constant normal stress, and counts the work done against that, which is most of the strain's effect, so their agreement on it says little.", "method": "r²SCAN, with plane waves and PAW, in a periodic cell of 46 atoms with no vacuum, and one fault in its 49 Å. The stacking defines the structure, so none was searched for. The atoms and the cell relaxed along the normal, keeping the threefold symmetry. The plane waves faded out smoothly about a cutoff of 510 eV, with Gaussian smearing of 0.01 eV, and energies are taken to zero width. It was relaxed on 11×11×1 k-points, and its energy is on 18×18×1. The DFT code's search for lower electronic states ran on each final structure, and included magnetic ones. HSE06, PBEsol and LDA repeated it as single points on r²SCAN's structures, at 480, 480 and 480 eV. The structures were scaled by 0.999 for PBEsol and 0.992 for LDA, which brings the pure host to that functional's own volume. HSE06 took the coarser mesh, and its energies add r²SCAN's change from that to the finer one. TASK gave band edges alone. There is no spin–orbit coupling, and no vibration or temperature. Neighbours are listed out to 1.91 Å, or to 1.22 times the nearest one's distance if that is more.", "known_errors": "Against measured intrinsic, I2 and single Shockley faults in 20 semiconductors, the median error was 10% (6 mJ/m²) in r²SCAN, 11% in HSE06, 18% in PBEsol and 29% in LDA. r²SCAN missed by a factor of 1.7 to 4.6 in ZnO, where it was low, and in GaN, InN, BeO, ZnS and ZnSe, where it was high. Other stackings' energies weren't checked. Cells half as long again moved 14 faults' energies by 1.2 mJ/m² (0.5%) on average, and at most by 9 (2.5%). The effect of strain or of carriers hasn't been checked against measurements.", "fault_energy_mJ_per_m2": {"r2SCAN": 110, "HSE06": 113, "PBEsol": 81.4, "LDA": 91.8}, "agreement": "The methods agree on the sign. They span 31.6, or 32% of their mean size.", "band_edges": {"about": "These are one-electron levels of the repeated cell, with no exciton. Each shift is from the perfect crystal's edge, aligned by the atoms' potentials midway between faults, and a narrowing over the gap means that the bands overlap. r²SCAN looked for the edges at the crystal's valleys and along lines of the plane's zone, and the other functionals took its best k-points, which are in the cell's first two reciprocal vectors. A share is a level's within 4 Å of a fault's middle, where 13% of the atoms lie. A level that the fault binds weakly or repels depends on the faults' spacing, and on the field that their steps of potential leave between them. A shift away from the gap comes from the repetition, and a lone fault has none. Against 12 measured falls of an exciton's energy at stacking faults, HSE06's narrowing had a median error of 23% (0.03 eV). It was within 15% for six of seven faults in 4H-SiC and 78% too large for the (4,1) fault, and 31 to 52% too small in GaN, ZnO and GaAs. Other boundaries' levels weren't checked. Cells half as long again moved five narrowings by 0.02 eV (14%) on average, and more than doubled 3C-SiC's, which is polar.", "HSE06": {"perfect_gap_eV": 5.712, "narrowing_eV": -0.002, "last_filled_level": {"shift_eV": 0.034, "share_near_a_fault": 0.42, "k_in_the_plane": [0.0, 0.0]}, "first_empty_level": {"shift_eV": 0.036, "share_near_a_fault": 0.01, "k_in_the_plane": [0.5, 0.5]}}, "r2SCAN": {"perfect_gap_eV": 4.909, "narrowing_eV": -0.003, "last_filled_level": {"shift_eV": 0.032, "share_near_a_fault": 0.42, "k_in_the_plane": [0.0, 0.0]}, "first_empty_level": {"shift_eV": 0.036, "share_near_a_fault": 0.01, "k_in_the_plane": [0.5, 0.5]}}, "TASK": {"perfect_gap_eV": 5.358, "narrowing_eV": -0.001, "last_filled_level": {"shift_eV": 0.036, "share_near_a_fault": 0.4, "k_in_the_plane": [0.0, 0.0]}, "first_empty_level": {"shift_eV": 0.036, "share_near_a_fault": 0.01, "k_in_the_plane": [0.5, 0.5]}}, "agreement_on_the_narrowing": "Every method is within 0.01 of zero."}, "rise_in_an_electron's_potential_energy_across_the_fault_towards_the_cation_face_eV": {"r2SCAN": 0.081, "HSE06": 0.087, "PBEsol": 0.076, "LDA": 0.069}, "at_the_fault_r2SCAN": {"energy_for_each_cell_of_the_plane_meV": 38.6, "area_of_that_cell_ang2": 5.64, "on_the_coarser_mesh_mJ_per_m2": 110, "expansion_along_the_normal_ang": 0.033, "layers_by_cubic_or_hexagonal_stacking": "ccccccccccchhcccccccccc", "nearest_inequivalent_atoms": [{"element": "N", "height_ang": -4.58, "stacking": "cubic", "neighbours_ang": "3 B at 1.567, 1 B at 1.613", "bader_charge_e": -2.25}, {"element": "B", "height_ang": -4.04, "stacking": "cubic", "neighbours_ang": "3 N at 1.567, 1 N at 1.613", "bader_charge_e": 2.25}, {"element": "N", "height_ang": -2.43, "stacking": "cubic", "neighbours_ang": "3 B at 1.568, 1 B at 1.613", "bader_charge_e": -2.25}, {"element": "B", "height_ang": -1.89, "stacking": "hexagonal", "neighbours_ang": "3 N at 1.568, 1 N at 1.625", "bader_charge_e": 2.25}, {"element": "N", "height_ang": -0.27, "stacking": "hexagonal", "neighbours_ang": "3 B at 1.569, 1 B at 1.625", "bader_charge_e": -2.25}, {"element": "B", "height_ang": 0.27, "stacking": "hexagonal", "neighbours_ang": "3 N at 1.569, 1 N at 1.625", "bader_charge_e": 2.25}, {"element": "N", "height_ang": 1.89, "stacking": "hexagonal", "neighbours_ang": "3 B at 1.568, 1 B at 1.625", "bader_charge_e": -2.24}, {"element": "B", "height_ang": 2.43, "stacking": "cubic", "neighbours_ang": "3 N at 1.568, 1 N at 1.612", "bader_charge_e": 2.25}, {"element": "N", "height_ang": 4.04, "stacking": "cubic", "neighbours_ang": "3 B at 1.567, 1 B at 1.612", "bader_charge_e": -2.25}, {"element": "B", "height_ang": 4.58, "stacking": "cubic", "neighbours_ang": "3 N at 1.567, 1 N at 1.613", "bader_charge_e": 2.25}]}, "perfect_crystal_r2SCAN": {"space_group": "F-43m (216)", "unstrained_cell_to_which_the_indices_refer": {"a_ang": 3.61, "b_ang": 3.61, "c_ang": 3.61, "alpha": 90.0, "beta": 90.0, "gamma": 90.0}, "bulk_modulus_at_fixed_shape_and_sites_GPa": 391, "unstrained_gap_eV": 5.0, "stress_xx_yy_zz_GPa_tension_positive": [2.1, 2.1, 27.2], "atoms": [{"element": "N", "neighbours_ang": "3 B at 1.567, 1 B at 1.613", "bader_charge_e": -2.25}, {"element": "B", "neighbours_ang": "3 N at 1.567, 1 N at 1.613", "bader_charge_e": 2.25}]}, "structure_r2SCAN": {"space_group": "P3m1 (156)", "cell_ang": [[2.552, 0.0, 0.0], [1.276, 2.21, 0.0], [0.0, 0.0, 49.404]], "atoms_ang": ["B 0.000 0.000 -0.016", "N 0.000 0.000 1.597", "B 2.552 1.474 2.131", "N 2.552 1.474 3.744", "B 1.276 0.737 4.277", "N 1.276 0.737 5.890", "B 0.000 0.000 6.424", "N 0.000 0.000 8.037", "B 2.552 1.474 8.570", "N 2.552 1.474 10.184", "B 1.276 0.737 10.717", "N 1.276 0.737 12.330", "B 0.000 0.000 12.864", "N 0.000 0.000 14.477", "B 2.552 1.474 15.010", "N 2.552 1.474 16.623", "B 1.276 0.737 17.157", "N 1.276 0.737 18.770", "B 0.000 0.000 19.303", "N 0.000 0.000 20.916", "B 2.552 1.474 21.450", "N 2.552 1.474 23.062", "B 1.276 0.737 23.599", "N 1.276 0.737 25.224", "B 2.552 1.474 25.763", "N 2.552 1.474 27.388", "B 1.276 0.737 27.924", "N 1.276 0.737 29.535", "B 0.000 0.000 30.069", "N 0.000 0.000 31.682", "B 2.552 1.474 32.215", "N 2.552 1.474 33.829", "B 1.276 0.737 34.362", "N 1.276 0.737 35.975", "B 0.000 0.000 36.509", "N 0.000 0.000 38.122", "B 2.552 1.474 38.655", "N 2.552 1.474 40.268", "B 1.276 0.737 40.802", "N 1.276 0.737 42.415", "B 0.000 0.000 42.948", "N 0.000 0.000 44.561", "B 2.552 1.474 45.095", "N 2.552 1.474 46.708", "B 1.276 0.737 47.242", "N 1.276 0.737 48.855"]}, "run_times": ["r²SCAN relaxation of the perfect crystal, in the DFT code (2 atoms): 6 s on 8 vCPUs (AMD EPYC).", "r²SCAN relaxation of a fault, with single points of it and of the perfect crystal, in the DFT code (46 atoms): 254 s on 16 vCPUs (AMD EPYC 9755).", "HSE06 single points on r²SCAN's structures, in the DFT code (46 atoms): 798 s on 16 vCPUs (AMD EPYC 9755).", "PBEsol search for the perfect crystal's volume, in the DFT code (2 atoms): 4 s on 8 vCPUs (AMD EPYC).", "PBEsol single points on r²SCAN's structures, in the DFT code (46 atoms): 144 s on 16 vCPUs (AMD EPYC 9755).", "LDA search for the perfect crystal's volume, in the DFT code (2 atoms): 3 s on 8 vCPUs (AMD EPYC).", "LDA single points on r²SCAN's structures, in the DFT code (46 atoms): 90 s on 16 vCPUs (AMD EPYC 9755).", "TASK single points on r²SCAN's structures, in the DFT code (46 atoms): 183 s on 16 vCPUs (AMD EPYC 9755)."]}